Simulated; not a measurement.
{"series": "The hops that limit the travel of guests between the sites in zircon-type ZrSiO4, at the charge +1", "what_changes": "the guest", "about": "These values are gathered from the members' own records, and the series may have further members that aren't given here. A pair of members is compared in the methods that have both. The methods disagree on it if two put it in opposite orders, each by more than any stated margin, and it's otherwise too close to tell if one is within that margin. Signs are counted likewise. A percentage is null where the mean size is within the margin. Agreement between methods doesn't show that they're right.", "quantities": [{"quantity": "the migration volume, in Å³", "methods_and_checks": ["Plane-wave PAW DFT, from supercells' stresses, with each method on its own lattice. This kind missed its check against measurements. The main methods missed five measured migration volumes, all small, by 93% of their mean size on average. Only one was in a host with a gap, germanium, where r²SCAN has the right sign but over twice the size. No saddle's anisotropy was checked. A migration volume can depend on the supercell's size, mostly in oxides and Ge. In r²SCAN a larger supercell changed 13 of 77 migration volumes by over 10% and 0.5 Å³, with a median of 19% among those. Ten of them were among the 32 in oxides, and two among the five in Ge."], "members": [{"member": "an interstitial Au", "r²SCAN": 0.0}, {"member": "an interstitial Br"}, {"member": "an interstitial Cl"}, {"member": "an interstitial Cu"}, {"member": "an interstitial F", "note": "In its lowest form the added F has taken a site of O, and the lattice nearby has made room for the O that it ousted."}, {"member": "an interstitial Ga"}, {"member": "an interstitial H"}, {"member": "an interstitial In"}, {"member": "an interstitial K"}, {"member": "an interstitial Li"}, {"member": "an interstitial Na"}, {"member": "an interstitial Ru", "note": "By the search, a change of spin on the way could lower the barrier."}]}]}